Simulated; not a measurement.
{"formula": "Sr3LaIr8", "space_group": "R3m", "property": "relaxed structure and formation energy", "method": {"name": "r²SCAN", "program": "dft", "known_error": "On alloys and other crystals with few anions or none in our tests, it missed measured formation enthalpies by 0.05 eV per atom and volumes by 1.5% on average. Its competing phases and elements may have used any of our builds. Put on one zero, their energies agreed within 0.13 meV per atom in nine of ten, but about one magnetic run in fifty ended in another state."}, "notes": ["A learned potential took the relaxation's first steps, and DFT finished it. No distortion of lower symmetry was looked for, except any that an order of spins or orbitals brings, so the crystal may be unstable against one.", "The values with spin–orbit coupling rest on a further run, with no atom moved and the spins started along c. All the others leave it out.", "The hull is built from a list of measured and predicted phases of these elements, in the same method. Most of those were relaxed by a learned potential and then loosely by DFT, which in a few left the potential's cell as it was.", "In our tests the cohesive energies of 22 transition metals missed by 0.4 eV per atom on average, and a compound carries its elements' errors in proportion.", "The states at the Fermi level are averaged over about 0.1 eV.", "A label such as Sr1 counts that element's sites, in the structure's order.", "The formation energy is relative to fcc Sr (ferromagnetic in r²SCAN, unlike the real metal; the moments lower that metal by about 8 meV per Sr atom), double hcp La and fcc Ir.", "Our list of phases has no other structure of this formula, so none was compared."], "caution": "Some of these results are doubtful; see the notes after them.", "structure": {"cell": {"a": 5.447, "c": 26.67}, "sites": [["Sr", "3a", 0, 0, 0], ["Sr", "3a", 0, 0, 0.1238], ["Sr", "3a", 0, 0, 0.4972], ["La", "3a", 0, 0, 0.6234], ["Ir", "3a", 0, 0, 0.3113], ["Ir", "3a", 0, 0, 0.8112], ["Ir", "9b", 0.1663, 0.8337, 0.895], ["Ir", "9b", 0.1673, 0.8327, 0.3939]], "relaxed_in": "r²SCAN", "before_relaxation": {"source": "a calculated one from the Alexandria database", "space_group": "R3m", "cell": {"a": 5.482, "c": 26.833}, "sites": [["Sr", "3a", 0, 0, 0], ["Sr", "3a", 0, 0, 0.124], ["Sr", "3a", 0, 0, 0.4974], ["La", "3a", 0, 0, 0.6237], ["Ir", "3a", 0, 0, 0.3113], ["Ir", "3a", 0, 0, 0.8113], ["Ir", "9b", 0.1661, 0.8339, 0.8952], ["Ir", "9b", 0.1673, 0.8327, 0.3939]]}}, "values": {"formation_energy_eV_per_atom": -0.448, "energy_above_hull_meV_per_atom": 31, "cohesive_energy_eV_per_atom": 5.97, "band_gap_eV": 0.0, "states_at_fermi_level_per_eV_per_atom": 0.72, "unenhanced_sommerfeld_coefficient_mJ_per_K2_per_mol_of_atoms": 1.69, "density_g_per_cm3": 14.1, "volume_Å3_per_atom": 19.04, "magnetic_order": "ferromagnetic", "kind_of_order_is_decided_in_this_method": true, "net_moment_μB_per_formula_unit": 1.6, "formation_energy_with_spin_orbit_eV_per_atom": -0.449, "band_gap_with_spin_orbit_eV": 0.0, "states_at_fermi_level_with_spin_orbit_per_eV_per_atom": 0.97, "dimensions_of_bonding": 3, "is_polar": true, "nearest_neighbours_Å": {"Ir–Ir": 2.71, "Sr–Ir": 3.17, "La–Ir": 3.18}, "neighbours": {"Sr1": "12 Ir (6 at 3.17, 3 at 3.20 and 3 at 3.21 Å), 1 Sr at 3.30 Å and 3 La at 3.35 Å", "Sr2": "12 Ir (3 at 3.19 and 9 at 3.20 Å) and 4 Sr (1 at 3.30 and 3 at 3.32 Å)", "Sr3": "12 Ir (3 at 3.18, 3 at 3.19 and 6 at 3.22 Å), 3 Sr at 3.32 Å and 1 La at 3.36 Å", "La": "12 Ir (9 at 3.18 and 3 at 3.20 Å) and 4 Sr (3 at 3.35 and 1 at 3.36 Å)", "Ir1": "6 Ir (3 at 2.71 and 3 at 2.72 Å), 3 La at 3.20 Å and 3 Sr at 3.20 Å [icosahedron]", "Ir2": "6 Ir at 2.73 Å and 6 Sr at 3.19 Å [icosahedron]", "Ir3": "6 Ir (3 at 2.72 and 3 at 2.73 Å), 2 La at 3.18 Å and 4 Sr (1 at 3.20, 1 at 3.21 and 2 at 3.22 Å) [icosahedron]", "Ir4": "6 Ir (3 at 2.71 and 3 at 2.73 Å), 5 Sr (2 at 3.17, 1 at 3.18 and 2 at 3.20 Å) and 1 La at 3.18 Å [icosahedron]"}, "lowest_mixture_of_other_formulas": [{"formula": "SrIr2", "space_group": "P4_132", "share_of_atoms": 0.75, "formation_energy_eV_per_atom": -0.379, "structure_is_from": "our own calculations"}, {"formula": "LaIr2", "space_group": "Fd-3m", "share_of_atoms": 0.25, "formation_energy_eV_per_atom": -0.781, "structure_is_from": "the Materials Project"}], "energy_above_that_mixture_meV_per_atom": 31}, "notes_on_the_results": {"notes": ["The relaxed crystal is itself among the listed phases, one from Alexandria.", "DFT often gives a metal weak moments that the real one lacks, so this one's may not be real.", "Spin–orbit coupling's change in the states at the Fermi level is so large that it may come from a sharp peak in the density of states, and is then unreliable.", "Spin–orbit coupling takes its largest spin moment from 0.21 to 0.07 μB."]}, "run_times": {"relaxation_and_ground_state": ["The learned potential PET-MAD, first guess at the structure, which DFT may not use (12 atoms): 11 s on 4 vCPUs (Intel Xeon).", "r²SCAN single point, 10 runs (12 atoms): from 20 s (49 k-points, spin-polarised) to 62 s (196 k-points, spin-polarised, light settings) on 4 vCPUs (AMD EPYC), summing to 6.9 min.", "r²SCAN single point, 2 runs (12 atoms, spin-polarised): 17 s (196 k-points, light settings) and 35 s (500 k-points) on 16 vCPUs.", "r²SCAN relaxation (12 atoms, 196 k-points, spin-polarised, 5 steps): 26 s on 16 vCPUs (AMD EPYC).", "r²SCAN single point with band energies (12 atoms, 500 k-points, bands at 98 k-points, spin-polarised): 46 s on 16 vCPUs (AMD EPYC).", "r²SCAN single point with density of states (12 atoms, 108 k-points, 864-point k-mesh for the density of states, spin-polarised): 28 s on 16 vCPUs (AMD EPYC).", "r²SCAN+SOC single point with density of states (12 atoms, 108 k-points, 864-point k-mesh for the density of states): 98 s on 16 vCPUs (AMD EPYC).", "Together these used 95 vCPU-minutes."]}}